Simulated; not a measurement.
{"formula": "Pr2O2Te", "space_group": "I4/mmm", "property": "point defect", "of": {"defect": "interstitial H"}, "method": {"name": "r²SCAN supercell at one k-point, searched from several starting structures in PBEsol, corrected for its size, and set against HSE06's band edges", "program": "VASP 6.6.1, with our DFT code for the band edges and the permittivity, and pydefect 0.10.1 for the correction", "known_error": "Hydrogen's levels were 0.07 eV from measured ones on average in eight semiconductors; formation energies were 0.5 eV off for Schottky and Frenkel pairs, nearly all in halides, and a like calculation of neutral oxygen vacancies was 0.8 eV off."}, "notes": ["Charges from +1 to −1 were calculated, in a supercell of 60 atoms whose images lie 11.6 Å apart. There, at one mean-value k-point, away from Γ, VASP relaxed eleven defect structures with PBEsol, and then, with r²SCAN, the best at each charge that the defect held. A relaxation stops, often at its first step in the second functional, once it is predicted to gain under 4 meV more in the first or 8 meV in the second, and that gain is counted. One that runs out of steps may have up to 50 meV left. The size correction (after Kumagai and Oba) uses a static permittivity of 14 to 23 by axis.", "The competing phases have Pr only as trivalent, so a real phase with another valence could raise the defect's least cost.", "H₂ is taken as no richer than at 1000 K and 1 bar, and all else is at 0 K. Steam and hydrogen's other gaseous compounds are counted only as solids at 0 K, so in a crystal that hydrogen reduces easily the true formation energy is higher.", "Only its likeliest places were calculated, so a lower one may have been missed. Only the nearest neighbours are listed, so longer bonds may be left out.", "The remaining notes are on the crystal's structure and ground state.", "Pr is calculated as trivalent, with its 4f electrons held in the core, so their moment and levels are left out. Its PAW file is pslibrary's, regenerated with an added f projector that was set by agreement with VASP.", "Pr's filled 4f level can really lie above the anions' bands, and narrow the gap greatly.", "The gap in r²SCAN is usually too narrow, unless a real 4f level lies inside it.", "With spin–orbit coupling a gap in r²SCAN is usually too narrow, so it needn't be nearer the real one than the gap without.", "The ground state's values with spin–orbit coupling are our DFT code's without it, plus the changes that VASP finds in r²SCAN, since our DFT code can't add it with our PAW files that hold 4f electrons in the core."], "caution": "The crystal's structure or ground state is in some doubt; see the notes after the results.", "values": {"host_band_gap_eV": 2.36, "stable_charges": [1, -1], "transition_levels": [{"charges": "+1/-1", "above_valence_band_eV": 0.98, "below_conduction_band_eV": 1.38}], "formation_energy_with_fermi_level_at_valence_band_top_eV": {"+1": 0.8, "-1": 2.77}, "formation_energy_with_fermi_level_in_mid_gap_eV": 1.59, "growth_for_these_energies": {"favours_the_defect": "most", "chemical_potentials_from_elements_at_0_K_eV": {"H": -0.71}, "in_equilibrium_with": ["H₂ gas at 1000 K and 1 bar"]}}, "structure": {"cell": {"a": 4.097, "c": 13.063}, "sites": [["Pr", "4e", 0, 0, 0.3406], ["O", "4d", 0, 0.5, 0.25], ["Te", "2a", 0, 0, 0]], "relaxed_in": "r²SCAN", "starting_structure": "a measured one from the Crystallography Open Database"}, "ground_state": {"method": "r²SCAN", "program": "our DFT code", "energy_above_hull_meV_per_atom": 0, "magnetic_order_without_4f_moments": "none"}, "notes_on_the_results": {"notes": ["Aligned by the mean electrostatic potential, HSE06's valence-band top lies 0.27 eV below r²SCAN's, and its conduction-band bottom 0.03 eV above r²SCAN's, whose gap is 2.06 eV with the supercell's settings. These values leave out spin–orbit coupling, which narrows the ground state's gap by 0.12 eV. The 4f electrons of Pr are held in the core, so any band edge, level or trapping that they would bring is left out. Unless it is said below, a deep level stays put while those edges move, so its depth changes by that edge's shift.", "The level (+1/−1) takes more than one electron at once (negative U), and there the charge 0 lies 0.38 eV higher with its hole self-trapped (and its self-interaction taken out).", "At a charge of +1, it has 1 O at 1.00 Å. At a charge of −1, it has 2 Pr at 2.07 Å.", "The following capture's numbers are only for information, and aren't settled, since one of its two states is never stable. At a charge of 0 the defect can capture an electron from the conduction-band bottom, which frees 1.76 eV. The atoms then move, by 2.6 amu^½ Å in mass-weighted distance, and give 0.97 eV to phonons, so the emission peaks at 0.79 eV. Of that relaxation, 0.19 eV is the correction for the cell's size, mostly for the ions' polarisation beyond it. The motion and its forces are only those within the cell. By the forces that set off that motion, the phonons' mean energy is 89 meV, and so the Huang–Rhys factor is 11. That makes the band 0.69 eV wide at half its height in the cold, and 0.71 eV at 300 K. The two states' parabolas cross 0.16 eV up, which is the classical barrier to capture without light. Any error in HSE06's gap passes into these energies. This capture is at the level (0/−1), 0.60 eV above the valence-band top and 1.76 eV below the conduction-band bottom. That isn't among the levels above, since the state at a charge of 0 misses being stable by 0.38 eV where it comes nearest. In that state the hole traps itself. 31% of its orbital is on one Te, with 16% on one H and 20% in all on two Pr nearby. The Te's 8 bonds to Pr, of 3.45 to 3.68 Å, change by between −0.02 and +0.09 Å. At one H, the angle between its two bonds closes from 180° to 134°. Of the atoms that hold it, one H and one Te close from 3.03 to 2.12 Å.", "With the Fermi level at the valence-band top, the formation energy is 2.17 eV at a charge of 0. By these runs that charge is never stable.", "The remaining notes are on the crystal's structure and ground state.", "The ground state's band edges weren't searched for again with spin–orbit coupling, so its gap with that may be too wide."]}, "run_times": {"this_property": ["Our DFT code, r²SCAN single point (5 atoms, 100 k-points): 9 s on 4 vCPUs (Intel Xeon).", "Our DFT code, HSE06 single point with band energies (5 atoms, 147 k-points, bands at 4 k-points): 44 s on 16 vCPUs (AMD EPYC).", "Our DFT code, r²SCAN single point with band energies (5 atoms, 147 k-points, bands at 4 k-points): 11 s on 4 vCPUs (Intel Xeon).", "Our DFT code, r²SCAN DFPT Γ-point phonons, permittivity and Born charges with their ground state (5 atoms, 147 k-points, 256-point k-mesh for the field's response in a reduced basis, 1,872-point k-mesh for the sum of the electric susceptibility): 3.2 min on 4 vCPUs (Intel Xeon).", "pydefect, finite-size charge corrections, 16 runs: 2 to 4 s each on 4 vCPUs (Intel Xeon), summing to 45 s.", "Its runs, timed or not, include those on the perfect crystal, and any on an element, but not those behind its hull of competing phases."]}}